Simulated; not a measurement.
{"material": "amorphous SiO₂/largely crystalline HfO₂ with an oxide layer of Te", "family": "dipole layers between amorphous silica and largely crystalline hafnia", "design": {"dopant": "Te", "codopant": null, "share": 50}, "added_cations_1e14_per_cm2": {"Te": 7.26}, "method": "Learned potentials made this structure. NEP89 quenched the two films, and PET-MAD relaxed them, and then, with every mass set to 25 u, melted the middle of the stack at 5000 K, held it at 3200 K for 4.5 ps, cooled it to 1400 K in 9 ps and then to 100 K, and relaxed it. r²SCAN in our DFT code at 500 eV (PAW, Γ point, dipole correction) then relaxed it for up to 12 steps, towards 0.12 eV/Å. Atoms tagged 0 stayed where the potentials put them, and those tagged 2 moved as one body. The undoped stacks' and crystalline oxides' values were calculated beforehand in our DFT code, with the same PAW files. A threshold shift is the vacuum step of a blank, which is the same stack with a layer of HfO₂, less this stack's.", "check_against_measurements": {"summary": "This method missed its check against measured shifts twice. At first, against the stack with no layer, only three of La, Al, Y, Mg and Sc had the right sign, where four were asked. The blank was brought in after that, and Ti, Ta, Sr and three lanthanides were tried, the last with Y standing in for them in the melt. Differences between layers were then 0.32 V off (root mean square), where 0.25 was allowed and predicting no change gives 0.44. Against the blank, ten of the 11 shifts were too negative, and two of the three measured as positive weren't reproduced. The most negative shift was about twice the largest reported for it, and for the four new elements with negative measured shifts, differences were no better than predicting none. So the check supports a large change's direction, and not its size. Most measured doses are unknown, and two values are inferred from abstracts. The other elements, and the gap, thickness and energy, are unchecked.", "properties": {"threshold shift": {"bar": "missed, with differences between layers 0.32 V off, where 0.25 was allowed and predicting no change gives 0.44, and two of three measured positive shifts not reproduced", "least_change_taken_as_resolved": "0.75 V"}}}, "limits": "There is no silicon channel, gate metal or fixed charge, and the layer was put at the interface by hand. The potentials have no explicit long-range electrostatics. PET-MAD's energies favour large dipoles more than r²SCAN's do, so it probably exaggerates differences between layers. The slab's free faces can set its gap. The melt's height is fixed by an assumed volume for each oxide, which the added thickness mostly repeats.", "zero_of_the_shifts": "The blank only adds HfO₂ to HfO₂, which should shift nothing, yet its vacuum step lies 0.26 ± 0.05 V from that of the stack with no layer, for an unknown cause. So the zero of these shifts is unsure by about that much, and those from the blank were mostly more negative than the measured ones.", "cells": 128, "threshold_shift_V": {"mean": -0.907, "standard_error": 0.072}, "added_thickness_angstrom": {"mean": 3.676, "standard_error": 0.03}, "slab_gap_r2SCAN_plus_HSE06_opening_eV": {"mean": 3.828, "standard_error": 0.059}, "energy_per_cation_from_crystalline_oxide_eV": {"mean": -0.143, "standard_error": 0.035}, "single_cells_shifts_V": [-1.56, -2.11, -0.58, -2.27, -1.14, -0.6, -1.4, -1.1, 0.2, -0.72, 0.25, 0.3, -0.48, -1.84, -1.62, -0.55, -2.91, -1.61, -1.17, -1.0, -1.46, 0.59, -0.67, -1.16, 0.3, -1.34, -0.8, -0.54, -1.18, -1.18, -1.3, -0.88, -0.67, 0.42, -0.81, -0.78, -1.13, -0.54, 0.45, -1.62, -0.4, 0.66, -3.27, -0.84, -1.27, -0.84, -2.65, -0.71, -0.52, -1.36, -1.1, 0.83, -0.59, -0.41, -1.35, -2.02, 0.26, -2.02, -0.73, -1.39, -2.41, -1.64, -1.06, -0.73, -0.79, -0.03, -1.86, -1.98, -0.95, -0.33, -0.36, 0.17, 1.82, 0.1, -0.33, -1.26, -1.42, -2.08, -2.06, -2.17, -0.77, -1.72, -1.57, -1.95, -0.48, -1.67, -0.77, -0.75, -0.93, -0.88, 0.35, -1.29, 0.21, -1.0, -0.39, -1.0, -1.26, -1.35, -0.27, -1.56, -1.29, -0.45, -0.79, -0.25, 0.71, -1.29, -1.4, -0.11, 0.2, -0.07, -1.3, -1.1, -1.12, -1.43, -1.43, -0.55, -0.6, -1.99, -0.8, -0.84, -1.37, 0.21, -0.18, -0.54, -1.11, -1.92, -0.87, -0.01], "report": "Means over 128 cells, each ± its standard error. Learned potentials melted, quenched and relaxed them, and r²SCAN relaxed their middles further.\nThreshold shift from the blank: −0.91 ± 0.07 V. Single cells scatter by 0.81 V, with quartiles of −1.40, −0.88 and −0.47 V.\nThat is a dipole of −0.33 ± 0.03 D for each added cation, counted positive where the hafnia's side is positive.\nFrom the stack with no layer, the shift would be −0.64 ± 0.08 V. The check against measurements didn't settle which zero is better.\nFormal ionic charges on the same atoms, with no electronic screening, would give −8.70 ± 0.63 V from the blank.\nIn 4 of the cells, HSE06 at fixed atoms moves the shift by −0.10 ± 0.03 V. That isn't included.\nNo measured shift was compared for Te.\nTe: effective coordination number 3.3, with Te–O bonds of 1.93 Å. Of its oxygens, 27% also bind Si and 54% Hf. Its depths have a standard deviation of 2.1 Å.\nAgainst the stack with no layer, Si–O–Si bridges change by −0.2 ± 0.2 a cell, and oxygens on just one Si by +0.7 ± 0.4. Against the blank, whose HfO₂ itself opens about two bridges, they change by +1.9 ± 0.2 and −3.4 ± 0.4.\nCells with an O–O bond: 1.\nThickness added to the stack with no layer: +3.68 ± 0.03 Å. The melt was held 3.47 Å taller, by an assumed 47.8 Å³ for each added cation with its oxygen, so this thickness mostly repeats an input.\nGap of the whole slab: 3.83 ± 0.06 eV, against 5.09 in the blank. It is r²SCAN's mean of 2.88 eV, plus the 0.95 eV that HSE06 adds in 4 of the cells.\nIn r²SCAN the highest filled state lies 84% on O, 11% on Te, with 27% in the two unmelted outer layers. In r²SCAN the lowest empty state lies 51% on Te, 44% on O, with 1% in the two unmelted outer layers. A state's shares are as our DFT code divides it among the atoms, and another division would give other shares.\nEnergy to take in a cation from TeO₂ (space group 61, relaxed in r²SCAN in VASP): −0.14 ± 0.04 eV. It includes what the fast quench leaves in the glass.\nr²SCAN's root mean square force on the melted atoms was 0.32 eV/Å before it relaxed them. The largest force left in a cell has a median of 0.11 eV/Å, and is at most 1.43.", "run_times": ["melt and quench of 2 cells with the learned potential PET-MAD, 64 runs (168 atoms): 2,813 to 6,024 s each on 4 vCPUs (AMD EPYC, Intel Xeon).", "r²SCAN relaxation in our DFT code, 128 runs (168 atoms): 122 to 810 s each on 16 vCPUs (AMD EPYC, Intel Xeon).", "HSE06 single point in our DFT code, 4 runs (168 atoms): 427 to 714 s each on 16 vCPUs (AMD EPYC, Intel Xeon)."]}